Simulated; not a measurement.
{"formula": "U3Rh3Sb4", "space_group": "I-43d", "property": "a calculation that gave no result", "of": {"calculation": "harmonic phonons", "settings": {"functional": "r2SCAN", "listed": true, "wide": true}}, "method": {"name": "harmonic phonons, for the crystal as relaxed in r²SCAN", "program": "dft"}, "notes": ["The remaining notes are on the crystal's structure and ground state.", "A partly filled 5f shell has several states in r²SCAN, and a calculation can end in one that is up to 0.1 eV per atom above the lowest, with another gap and another ranking of the magnetic orders. In our tests, r²SCAN's volumes for metals with moments on uranium ran from 4% too small to 7% too large.", "DFT can miss strong correlation in the 5f bands of uranium, so the real states at the Fermi level may be quite different.", "r²SCAN can give a metal moments that are too large, or that the real one lacks, and can choose the wrong order."], "caution": "The crystal's structure or ground state is in some doubt; see the notes after the results.", "structure": {"cell": {"a": 9.674}, "sites": [["U", "12a", 0.375, 0, 0.25], ["Rh", "12b", 0.875, 0, 0.25], ["Sb", "16c", 0.0817, 0.0817, 0.0817]], "relaxed_in": "r²SCAN", "starting_structure": "a calculated one from the Materials Project"}, "ground_state": {"method": "r²SCAN", "program": "dft", "energy_above_hull_meV_per_atom": 0, "magnetic_order": "antiferromagnetic", "kind_of_order_is_decided_in_this_method": false}, "notes_on_the_results": {"notes": ["It was stopped before it finished.", "The remaining notes are on the crystal's structure and ground state.", "The ground state's moments on uranium are the spins alone, without the orbital moments that spin–orbit coupling brings. The real moments on uranium, and their order, may be quite different, and in many such metals they vanish.", "The magnetic order is undecided, since the lowest states are too close to rank with confidence.", "In its magnetic order, a distortion strains the crystal by up to 0.3% and shifts atoms by up to 0.02 Å, which is averaged out in the structure that is given."]}, "run_times": {"this_calculation": ["r²SCAN single point, 9 runs (spin-polarised): from 25 min (20 atoms, 128 k-points) to 2.8 h (40 atoms, 64 k-points) on 16 vCPUs, summing to 17 h.", "r²SCAN single point, 12 runs (20 atoms, 128 k-points, spin-polarised): 19 to 40 min each on 32 vCPUs, summing to 6.1 h.", "r²SCAN single point, with its SCF unconverged, 92 runs (spin-polarised): from 18 min (20 atoms, 128 k-points) to 2.9 h (40 atoms, 4×4×4 k-mesh) on 16 vCPUs, summing to 124 h.", "Together these used 2451 vCPU-hours."]}}